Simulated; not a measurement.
{"formula": "Sr3P4", "space_group": "Fdd2", "property": "point defect", "of": {"defect": "Ge on P's site", "site": ["P", "16b", 0.0808, 0.4988, 1.002]}, "method": {"name": "r²SCAN+rVV10 supercell at one k-point, searched from several starting structures in PBEsol, corrected for its size, and set against HSE06's band edges", "program": "VASP 6.6.1, with our DFT code for the band edges and the permittivity, and pydefect 0.10.1 for the correction", "known_error": "Twenty-four acceptors' levels were 0.26 eV from measured ones on average, and mostly too deep; formation energies were 0.5 eV off for Schottky and Frenkel pairs, nearly all in halides, and a like calculation of neutral oxygen vacancies was 0.8 eV off."}, "notes": ["Only the nearest neighbours are listed, so longer bonds may be left out."], "caution": "The crystal's structure or ground state is in some doubt; see the notes after the results.", "structure": {"cell": {"a": 14.26, "b": 17.33, "c": 5.833}, "sites": [["Sr", "8a", 0, 0, 0], ["Sr", "16b", 0.0022, 0.1684, 0.5048], ["P", "16b", 0.0808, 0.4988, 1.002], ["P", "16b", 0.0915, 0.1726, 0.9948]], "relaxed_in": "r²SCAN+rVV10", "starting_structure": "a measured one from the Crystallography Open Database"}, "values": {"host_band_gap_eV": 1.5, "stable_charges": [1, 0, -1], "transition_levels": [{"charges": "+1/0", "above_valence_band_eV": 0.33, "below_conduction_band_eV": 1.16}, {"charges": "0/-1", "above_valence_band_eV": 0.79, "below_conduction_band_eV": 0.71}], "formation_energy_with_fermi_level_at_valence_band_top_eV": {"+1": 0.66, "0": 0.99, "-1": 1.78}, "formation_energy_with_fermi_level_in_mid_gap_eV": 0.99, "growth_for_these_energies": {"favours_the_defect": "most", "chemical_potentials_from_elements_at_0_K_eV": {"Ge": -0.26, "P": -0.46}, "in_equilibrium_with": ["solid Sr₄GeP₄ from the Materials Project", "solid Sr₃Ge₂P₄ from the Materials Project"]}, "unpaired_electrons": {"+1": 0, "0": 1, "-1": 0}, "capture_of_a_carrier": {"charge_before": -1, "captures": "hole", "zero_phonon_line_eV": 0.79, "relaxation_energy_eV": 0.24, "mean_phonon_energy_meV": 27, "huang_rhys_factor": 9.1, "classical_barrier_to_nonradiative_capture_eV": 0.3, "emission_peak_if_radiative_eV": 0.54, "emission_width_at_300_K_eV": 0.28}}, "ground_state": {"method": "r²SCAN+rVV10", "program": "our DFT code", "energy_above_hull_meV_per_atom": 0, "magnetic_order": "none"}, "notes_on_the_results": {"notes": ["Charges from +1 to −1 were calculated, in a supercell of 56 atoms whose images lie 11.7 Å apart. There, at one mean-value k-point, away from Γ, VASP relaxed eight defect structures with PBEsol, and then, with r²SCAN+rVV10, the best at each charge that the defect held. A relaxation stops, often at its first step in the second functional, once it is predicted to gain under 4 meV more in the first or 8 meV in the second, and that gain is counted. One that runs out of steps may have up to 50 meV left. The size correction (after Kumagai and Oba) uses a static permittivity of 12.3 to 16.3 by axis. Of two sites it is on the one that is lowest at a charge of −1, by 0.58 eV in PBEsol. Its other charges were started only there, and on another site its levels may differ.", "Aligned by the mean electrostatic potential, HSE06's valence-band top lies 0.24 eV below r²SCAN+rVV10's, and its conduction-band bottom 0.18 eV above r²SCAN+rVV10's, whose gap is 1.07 eV with the supercell's settings. Unless it is said below, a deep level stays put while those edges move, so its depth changes by that edge's shift.", "At a charge of −1, it has 2 P at 2.42 Å, where P had 2 P at 2.23 to 2.30 Å. At a charge of 0, with one unpaired electron and 39% of the atoms' spin on one Ge, it has 2 P at 2.33 to 2.42 Å, where P had 2 P at 2.23 to 2.30 Å. At a charge of +1, it has 2 P at 2.27 to 2.36 Å, where P had 2 P at 2.23 to 2.30 Å, and lies 0.3 Å off the site.", "At a charge of −1 the defect can capture a hole from the valence-band top, which frees 0.79 eV. The atoms then move, by 2.1 amu^½ Å in mass-weighted distance, and give 0.24 eV to phonons, so the emission peaks at 0.54 eV. Of that relaxation, 0.09 eV is the correction for the cell's size, mostly for the ions' polarisation beyond it. The motion and its forces are only those within the cell. By the forces that set off that motion, the phonons' mean energy is 27 meV, and so the Huang–Rhys factor is 9.1. That makes the band 0.19 eV wide at half its height in the cold, and 0.28 eV at 300 K. The two states' parabolas cross 0.30 eV up, which is the classical barrier to capture without light. Any error in HSE06's gap passes into these energies. Stiff modes rule the phonons' mean energy, so the Huang–Rhys factor is a lower bound. In our tests in GaN, this method's emission peaks were 0.15 to 0.9 eV too low.", "The remaining notes are on the crystal's structure and ground state.", "At its size, the gap in r²SCAN+rVV10 is typically 20 to 40% too narrow, by our tests, and can be under half the real one."]}, "run_times": {"this_property": ["Our DFT code, r²SCAN single point, 2 runs (14 atoms): 14 s (24 k-points) and 38 s (160 k-points) on 4 vCPUs (AMD EPYC).", "Our DFT code, r²SCAN single point with band energies (14 atoms, 24 k-points, bands at 45 k-points): 9 s on 16 vCPUs (AMD EPYC).", "Our DFT code, r²SCAN single point with band energies, 3 runs (14 atoms): from 17 s (24 k-points, bands at 15 k-points) to 23 s (24 k-points, bands at 26 k-points) on 4 vCPUs (AMD EPYC), summing to 60 s.", "Our DFT code, HSE06 single point with band energies (14 atoms, 75 k-points, bands at 4 k-points): 4.7 min on 16 vCPUs (AMD EPYC).", "Our DFT code, r²SCAN DFPT Γ-point phonons, permittivity and Born charges with their ground state (14 atoms, 81 k-points, further k-points of its own for the field's response): 76 s on 16 vCPUs (AMD EPYC).", "pydefect, finite-size charge corrections, 24 runs: 2 to 4 s each on 4 vCPUs (AMD EPYC), summing to 59 s.", "Its runs, timed or not, include those on the perfect crystal, and any on an element, but not those behind its hull of competing phases."]}}